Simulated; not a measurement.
{"formula": "CuMnSb2Se5", "space_group": "Cmc2_1", "property": "relaxed structure and formation energy", "method": {"name": "r²SCAN+rVV10", "program": "dft", "known_error": "On layered crystals in our tests, it missed measured formation enthalpies by 0.08 eV per atom and volumes by 1.9% on average. Its competing phases and elements may have used any of our builds. Put on one zero, their energies agreed within 0.13 meV per atom in nine of ten, but about one magnetic run in fifty ended in another state."}, "notes": ["A learned potential took the relaxation's first steps, and DFT finished it. No distortion of lower symmetry was looked for, except any that an order of spins or orbitals brings, so the crystal may be unstable against one.", "The values with spin–orbit coupling rest on a further run, with no atom moved and the spins started along c. All the others leave it out.", "The hull is built from a list of measured and predicted phases of these elements, in the same method. Most of those were relaxed by a learned potential and then loosely by DFT, which in a few left the potential's cell as it was.", "In our tests the cohesive energies of 22 transition metals missed by 0.4 eV per atom on average, and a compound carries its elements' errors in proportion.", "The states at the Fermi level are averaged over about 0.1 eV.", "A label such as Sb1 counts that element's sites, in the structure's order.", "Our list of phases has no other structure of this formula, so none was compared.", "A non-collinear magnetic order, of which none was calculated, may be lower.", "Without a U, r²SCAN+rVV10 can turn an insulating sulfide or selenide with moments into a metal, as r²SCAN did GaV₄S₈ in our tests, though most such metals had no gap in HSE06 either.", "r²SCAN+rVV10 can give a metal moments that are too large, or that the real one lacks, and can choose the wrong order."], "caution": "Some of these results are doubtful; see the notes after them.", "values": {"formation_energy_eV_per_atom": -0.37, "energy_above_hull_meV_per_atom": 49, "cohesive_energy_eV_per_atom": 3.34, "band_gap_eV": 0.0, "states_at_fermi_level_per_eV_per_atom": 0.33, "unenhanced_sommerfeld_coefficient_mJ_per_K2_per_mol_of_atoms": 0.78, "density_g_per_cm3": 5.85, "volume_Å3_per_atom": 23.85, "magnetic_order": "ferromagnetic", "kind_of_order_is_decided_in_this_method": true, "net_moment_μB_per_formula_unit": 4.01, "formation_energy_with_spin_orbit_eV_per_atom": -0.366, "band_gap_with_spin_orbit_eV": 0.0, "states_at_fermi_level_with_spin_orbit_per_eV_per_atom": 0.33, "dimensions_of_bonding": 2, "is_polar": true, "nearest_neighbours_Å": {"Cu–Se": 2.37, "Mn–Se": 2.55, "Sb–Se": 2.62}, "neighbours": {"Cu": "5 Se (4 at 2.37 to 2.45 and 1 at 3.21 Å) and 2 Mn at 2.92 Å", "Mn": "6 Se at 2.55 to 2.98 Å and 2 Cu at 2.92 Å [MnSe₆ octahedron, uneven bonds, angles 84 to 97°]", "Sb1 and Sb2": "5 Se (3 at 2.62 to 2.66 and 2 at 3.27 to 3.31 Å) [SbSe₃ trigonal pyramid; more Se from 3.51 Å]", "Se1": "1 Cu at 2.45 Å and 2 Sb at 2.66 Å", "Se2": "2 Sb at 2.66 Å and 1 Mn at 2.74 Å", "Se3": "2 Mn at 2.62 Å, 3 Sb (1 at 2.66 and 2 at 3.31 Å) and 1 Cu at 3.21 Å", "Se4": "1 Cu at 2.40 Å, 2 Mn at 2.55 Å and 2 Sb at 3.27 Å", "Se5": "2 Cu at 2.37 Å (108° apart), 1 Sb at 2.62 Å and 1 Mn at 2.98 Å"}, "shortest_distances_of_other_pairs_Å": {"Cu–Cu": 3.83, "Mn–Mn": 3.83, "Sb–Sb": 3.83, "Mn–Sb": 3.86}, "lowest_mixture_of_other_formulas": [{"formula": "CuSbSe2", "space_group": "Pnma", "share_of_atoms": 0.296, "formation_energy_eV_per_atom": -0.246, "structure_is_from": "the Materials Project"}, {"formula": "CuMn2Se4", "space_group": "Fd-3m", "share_of_atoms": 0.259, "formation_energy_eV_per_atom": -0.653, "structure_is_by_analogy": true}, {"formula": "MnSb2Se4", "space_group": "C2/m", "share_of_atoms": 0.259, "formation_energy_eV_per_atom": -0.474, "structure_is_from": "the Materials Project"}, {"formula": "Sb2Se3", "space_group": "Pnma", "share_of_atoms": 0.185, "formation_energy_eV_per_atom": -0.289, "structure_is_from": "the Materials Project"}], "energy_above_that_mixture_meV_per_atom": 49}, "structure": {"cell": {"a": 3.833, "b": 18.411, "c": 12.168}, "sites": [["Cu", "4a", 0, 0.0863, 0], ["Mn", "4a", 0, 0.2972, 0.4602], ["Sb", "4a", 0, 0.3539, 0.801], ["Sb", "4a", 0, 0.4145, 0.1974], ["Se", "4a", 0, 0.0127, 0.1674], ["Se", "4a", 0, 0.1485, 0.453], ["Se", "4a", 0, 0.2098, 0.8141], ["Se", "4a", 0, 0.1995, 0.0986], ["Se", "4a", 0, 0.4546, 0.4038]], "relaxed_in": "r²SCAN+rVV10", "before_relaxation": {"source": "a calculated one from the Alexandria database", "space_group": "Cmc2_1", "cell": {"a": 3.945, "b": 18.901, "c": 12.246}, "sites": [["Cu", "4a", 0, 0.0867, 0], ["Mn", "4a", 0, 0.3064, 0.4366], ["Sb", "4a", 0, 0.338, 0.7653], ["Sb", "4a", 0, 0.4175, 0.1841], ["Se", "4a", 0, 0.0157, 0.1668], ["Se", "4a", 0, 0.1698, 0.4213], ["Se", "4a", 0, 0.1987, 0.7897], ["Se", "4a", 0, 0.2038, 0.0789], ["Se", "4a", 0, 0.4431, 0.3984]]}}, "notes_on_the_results": {"notes": ["The crystal's relaxation moved far from the starting structure.", "Through its 5 Se, Cu shares faces with 2 Mn, edges with 2 Sb, and corners with 2 Cu (Cu–Se–Cu 108°) and 5 Sb. Through its 6 Se, Mn shares faces with 2 Cu and 1 Sb, edges with 2 Mn and 3 Sb, and corners with 4 Sb. Through its 5 Se, Sb1 shares edges with 3 Mn and 2 Sb, and corners with 3 Cu, 2 Mn and 2 Sb (Sb–Se–Sb 132°). Through its 5 Se, Sb2 shares a face with 1 Mn, edges with 2 Cu and 2 Sb, and corners with 2 Cu, 2 Mn and 2 Sb (Sb–Se–Sb 132°).", "The strongest bonds, judged by their lengths, form layers, and the shortest contact between those is Sb–Se at 3.27 Å. The longer bonds between the layers would make it count as three-dimensional if all were about 0.1 Å shorter, so calling it layered says little about how firmly the layers hold.", "The formation energy is relative to fcc Cu, antiferromagnetic δ-Mn (lower in r²SCAN+rVV10 than its usual form), rhombohedral Sb and trigonal Se."]}, "run_times": {"relaxation_and_ground_state": ["The learned potential PET-OMat, first guess at the structure, which DFT may not use (18 atoms): 9 s on 4 vCPUs (Intel Xeon).", "r²SCAN+rVV10 single point (18 atoms, 20 k-points, spin-polarised): 39 s on 4 vCPUs (AMD EPYC).", "r²SCAN+rVV10 single point, 10 runs (spin-polarised, light settings): from 26 s (18 atoms, 120 k-points) to 3.1 min (72 atoms, 40 k-points) on 16 vCPUs (AMD EPYC), summing to 12 min.", "r²SCAN+rVV10 relaxation, 7 runs (spin-polarised): from 73 s (18 atoms, 240 k-points, 4 steps) to 11 min (72 atoms, 40 k-points, 7 steps) on 16 vCPUs (AMD EPYC), summing to 26 min.", "r²SCAN+rVV10 single point with band energies, 2 runs (18 atoms, 320 k-points, spin-polarised): 55 s (bands at 4 k-points) and 2.1 min (bands at 118 k-points) on 16 vCPUs (AMD EPYC).", "r²SCAN+rVV10 single point with density of states (18 atoms, 81 k-points, 648-point k-mesh for the density of states, spin-polarised): 63 s on 16 vCPUs (AMD EPYC).", "r²SCAN+rVV10+SOC single point with density of states (18 atoms, 81 k-points, 648-point k-mesh for the density of states): 3.3 min on 16 vCPUs (AMD EPYC).", "Together these used 12 vCPU-hours."]}}